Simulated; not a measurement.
{"series": "A film of a tetragonal (P4mm) perovskite-type crystal (001), 17 cation planes thick, ending in BO₂, at the polar bulk's lattice, between SrO-ended SrRuO₃(001) electrodes, with Zr in place of all the outermost cations at the top face", "what_changes": "the film", "about": "These values are gathered from the members' own records, and the series may have further members that aren't given here. A pair of members is compared in the methods that have both. The methods disagree on it if two put it in opposite orders, each by more than any stated margin, and it's otherwise too close to tell if one is within that margin. Signs are counted likewise. A percentage is null where the mean size is within the margin. Agreement between methods doesn't show that they're right.", "quantities": [{"quantity": "the electron barrier at the top electrode, with the polarisation pointing towards it, with HSE06's band edges, in eV", "methods_and_checks": ["Each is a shorted, periodic stack at 0 K, relaxed in r²SCAN+rVV10 in VASP from one domain, with interfaces that the learned potential PET-MAD proposed. The other methods are single points on that structure. The electrodes are strained onto the film, by amounts and in cells that can differ between members. An alloy is one ordered arrangement. A stack with an electrode of pure Fe, Co or Ni has collinear spin, and any other has no spin, even if it's magnetic. A barrier is the distance from the Fermi level to the film's band edge, extrapolated to its outermost cations along the straight line of the electrostatic potential at its middle's atoms, whose slope is the field. In a polar (001) fluorite that line is fitted with a tail from each face, which falls to 31% a plane, so its field is the one that the middle would have without the faces' distortions. The values with HSE06's edges are r²SCAN+rVV10's, moved by HSE06's shift of the edge in the film's bulk, so for one bulk their changes are r²SCAN+rVV10's own. These ideal interfaces miss our marks against measured ones, which are rough, oxidised and full of defects. Our 52 barriers with HSE06's edges are a mean of 0.6 eV (28%) off, counting three that we couldn't calculate as wholly wrong, and their changes between electrodes 0.47 eV (94%), with 71% of signs right. In GaN the Fermi level always came out too near the valence band, by up to 1.2 eV. In our own tests, HSE06 in the whole stack differed from its edges alone by a mean of 0.15 eV, and by up to 0.7 (25%). An electrode twice as thick moved two stacks' barriers by up to 0.07 eV (3%), and Quantum ESPRESSO matched VASP's PBEsol barriers to a mean of 0.01 eV (under 1%). Faces of nearly the same energy can have very different barriers, and the search can miss a lower one. Between HfO₂, Hf₀.₅Zr₀.₅O₂ and ZrO₂ on one electrode, beyond the usual shift between those films, 30% of the barriers differed by over 0.25 eV (14% of their mean), and the worst by 2.5 eV, which can reverse the change on switching. So such a difference may come from the face that was found, and not from the film or electrode."], "members": [{"member": "BaTiO₃", "note": "Its cell has 16 Å², with an electrode strained by up to 1%. It has doubts on spin, carriers that may spill into the film in r²SCAN+rVV10 and a band edge that may pin a lower method.", "HSE06's edges on r²SCAN+rVV10's line-up": 1.07}, {"member": "PbTiO₃", "note": "Its cell has 15 Å², with an electrode strained by up to 1%. It has doubts on the k-mesh, spin and carriers that may spill into the film in r²SCAN+rVV10. ", "HSE06's edges on r²SCAN+rVV10's line-up": 0.79}]}, {"quantity": "the electron barrier at the top electrode, with the polarisation pointing towards it, in eV", "methods_and_checks": ["Each is a shorted, periodic stack at 0 K, relaxed in r²SCAN+rVV10 in VASP from one domain, with interfaces that the learned potential PET-MAD proposed. The other methods are single points on that structure. The electrodes are strained onto the film, by amounts and in cells that can differ between members. An alloy is one ordered arrangement. A stack with an electrode of pure Fe, Co or Ni has collinear spin, and any other has no spin, even if it's magnetic. A barrier is the distance from the Fermi level to the film's band edge, extrapolated to its outermost cations along the straight line of the electrostatic potential at its middle's atoms, whose slope is the field. In a polar (001) fluorite that line is fitted with a tail from each face, which falls to 31% a plane, so its field is the one that the middle would have without the faces' distortions. These ideal interfaces miss our marks against measured ones, which are rough, oxidised and full of defects. Our 52 barriers with HSE06's edges are a mean of 0.6 eV (28%) off, counting three that we couldn't calculate as wholly wrong, and their changes between electrodes 0.47 eV (94%), with 71% of signs right. In GaN the Fermi level always came out too near the valence band, by up to 1.2 eV. In our own tests, HSE06 in the whole stack differed from its edges alone by a mean of 0.15 eV, and by up to 0.7 (25%). An electrode twice as thick moved two stacks' barriers by up to 0.07 eV (3%), and Quantum ESPRESSO matched VASP's PBEsol barriers to a mean of 0.01 eV (under 1%). Faces of nearly the same energy can have very different barriers, and the search can miss a lower one. Between HfO₂, Hf₀.₅Zr₀.₅O₂ and ZrO₂ on one electrode, beyond the usual shift between those films, 30% of the barriers differed by over 0.25 eV (14% of their mean), and the worst by 2.5 eV, which can reverse the change on switching. So such a difference may come from the face that was found, and not from the film or electrode."], "members": [{"member": "BaTiO₃", "note": "Its cell has 16 Å², with an electrode strained by up to 1%. It has doubts on spin, carriers that may spill into the film in r²SCAN+rVV10 and a band edge that may pin a lower method.", "r²SCAN+rVV10": 0.68, "PBEsol": 0.37, "LDA": 0.32, "RPBE": 0.45, "TASK": 0.83}, {"member": "PbTiO₃", "note": "Its cell has 15 Å², with an electrode strained by up to 1%. It has doubts on the k-mesh, spin and carriers that may spill into the film in r²SCAN+rVV10. ", "PBEsol": 0.0, "LDA": -0.07, "RPBE": 0.07, "TASK": 0.39}]}, {"quantity": "the electron barrier at the top electrode, with the polarisation pointing away from it, with HSE06's band edges, in eV", "methods_and_checks": ["Each is a shorted, periodic stack at 0 K, relaxed in r²SCAN+rVV10 in VASP from one domain, with interfaces that the learned potential PET-MAD proposed. The other methods are single points on that structure. The electrodes are strained onto the film, by amounts and in cells that can differ between members. An alloy is one ordered arrangement. A stack with an electrode of pure Fe, Co or Ni has collinear spin, and any other has no spin, even if it's magnetic. A barrier is the distance from the Fermi level to the film's band edge, extrapolated to its outermost cations along the straight line of the electrostatic potential at its middle's atoms, whose slope is the field. In a polar (001) fluorite that line is fitted with a tail from each face, which falls to 31% a plane, so its field is the one that the middle would have without the faces' distortions. The values with HSE06's edges are r²SCAN+rVV10's, moved by HSE06's shift of the edge in the film's bulk, so for one bulk their changes are r²SCAN+rVV10's own. These ideal interfaces miss our marks against measured ones, which are rough, oxidised and full of defects. Our 52 barriers with HSE06's edges are a mean of 0.6 eV (28%) off, counting three that we couldn't calculate as wholly wrong, and their changes between electrodes 0.47 eV (94%), with 71% of signs right. In GaN the Fermi level always came out too near the valence band, by up to 1.2 eV. In our own tests, HSE06 in the whole stack differed from its edges alone by a mean of 0.15 eV, and by up to 0.7 (25%). An electrode twice as thick moved two stacks' barriers by up to 0.07 eV (3%), and Quantum ESPRESSO matched VASP's PBEsol barriers to a mean of 0.01 eV (under 1%). Faces of nearly the same energy can have very different barriers, and the search can miss a lower one. Between HfO₂, Hf₀.₅Zr₀.₅O₂ and ZrO₂ on one electrode, beyond the usual shift between those films, 30% of the barriers differed by over 0.25 eV (14% of their mean), and the worst by 2.5 eV, which can reverse the change on switching. So such a difference may come from the face that was found, and not from the film or electrode."], "members": [{"member": "BaTiO₃", "note": "Its cell has 16 Å², with an electrode strained by up to 1%. It has doubts on spin, carriers that may spill into the film in r²SCAN+rVV10 and a band edge that may pin a lower method.", "HSE06's edges on r²SCAN+rVV10's line-up": 1.28}, {"member": "PbTiO₃", "note": "Its cell has 15 Å², with an electrode strained by up to 1%. It has doubts on the k-mesh, spin and carriers that may spill into the film in r²SCAN+rVV10. ", "HSE06's edges on r²SCAN+rVV10's line-up": 1.49}]}, {"quantity": "the electron barrier at the top electrode, with the polarisation pointing away from it, in eV", "methods_and_checks": ["Each is a shorted, periodic stack at 0 K, relaxed in r²SCAN+rVV10 in VASP from one domain, with interfaces that the learned potential PET-MAD proposed. The other methods are single points on that structure. The electrodes are strained onto the film, by amounts and in cells that can differ between members. An alloy is one ordered arrangement. A stack with an electrode of pure Fe, Co or Ni has collinear spin, and any other has no spin, even if it's magnetic. A barrier is the distance from the Fermi level to the film's band edge, extrapolated to its outermost cations along the straight line of the electrostatic potential at its middle's atoms, whose slope is the field. In a polar (001) fluorite that line is fitted with a tail from each face, which falls to 31% a plane, so its field is the one that the middle would have without the faces' distortions. These ideal interfaces miss our marks against measured ones, which are rough, oxidised and full of defects. Our 52 barriers with HSE06's edges are a mean of 0.6 eV (28%) off, counting three that we couldn't calculate as wholly wrong, and their changes between electrodes 0.47 eV (94%), with 71% of signs right. In GaN the Fermi level always came out too near the valence band, by up to 1.2 eV. In our own tests, HSE06 in the whole stack differed from its edges alone by a mean of 0.15 eV, and by up to 0.7 (25%). An electrode twice as thick moved two stacks' barriers by up to 0.07 eV (3%), and Quantum ESPRESSO matched VASP's PBEsol barriers to a mean of 0.01 eV (under 1%). Faces of nearly the same energy can have very different barriers, and the search can miss a lower one. Between HfO₂, Hf₀.₅Zr₀.₅O₂ and ZrO₂ on one electrode, beyond the usual shift between those films, 30% of the barriers differed by over 0.25 eV (14% of their mean), and the worst by 2.5 eV, which can reverse the change on switching. So such a difference may come from the face that was found, and not from the film or electrode."], "members": [{"member": "BaTiO₃", "note": "Its cell has 16 Å², with an electrode strained by up to 1%. It has doubts on spin, carriers that may spill into the film in r²SCAN+rVV10 and a band edge that may pin a lower method.", "r²SCAN+rVV10": 0.89, "PBEsol": 0.61, "LDA": 0.58, "TASK": 1.1}, {"member": "PbTiO₃", "note": "Its cell has 15 Å², with an electrode strained by up to 1%. It has doubts on the k-mesh, spin and carriers that may spill into the film in r²SCAN+rVV10. ", "r²SCAN+rVV10": 0.96, "PBEsol": 0.71, "LDA": 0.66, "TASK": 1.16}]}, {"quantity": "the upward polarisation in the film's middle, as a share of the bulk's at the same strain, after relaxing from the upward state", "methods_and_checks": ["Each is a shorted, periodic stack at 0 K, relaxed in r²SCAN+rVV10 in VASP from one domain, with interfaces that the learned potential PET-MAD proposed. The other methods are single points on that structure. The electrodes are strained onto the film, by amounts and in cells that can differ between members. An alloy is one ordered arrangement. A stack with an electrode of pure Fe, Co or Ni has collinear spin, and any other has no spin, even if it's magnetic. The barriers' changes on switching also miss our mark. Eight are a mean of 0.7 eV (130%) from measured ones, which is worse than guessing no change. SrRuO₃'s screening length on BaTiO₃ is 2.1 and 3.4 times two measured ones. An electrode twice as thick moved two stacks' changes by 0.05 eV (14 and 10%). Faces of nearly the same energy can have very different barriers, and the search can miss a lower one. Between HfO₂, Hf₀.₅Zr₀.₅O₂ and ZrO₂ on one electrode, beyond the usual shift between those films, 30% of the barriers differed by over 0.25 eV (14% of their mean), and the worst by 2.5 eV, which can reverse the change on switching. So such a difference may come from the face that was found, and not from the film or electrode."], "members": [{"member": "BaTiO₃", "note": "Its cell has 16 Å², with an electrode strained by up to 1%. It has doubts on spin, carriers that may spill into the film in r²SCAN+rVV10 and a band edge that may pin a lower method.", "r²SCAN+rVV10": 0.82}, {"member": "PbTiO₃", "note": "Its cell has 15 Å², with an electrode strained by up to 1%. It has doubts on the k-mesh, spin and carriers that may spill into the film in r²SCAN+rVV10. "}]}, {"quantity": "the downward polarisation in the film's middle, as a share of the bulk's at the same strain, after relaxing from the downward state", "methods_and_checks": ["Each is a shorted, periodic stack at 0 K, relaxed in r²SCAN+rVV10 in VASP from one domain, with interfaces that the learned potential PET-MAD proposed. The other methods are single points on that structure. The electrodes are strained onto the film, by amounts and in cells that can differ between members. An alloy is one ordered arrangement. A stack with an electrode of pure Fe, Co or Ni has collinear spin, and any other has no spin, even if it's magnetic. The barriers' changes on switching also miss our mark. Eight are a mean of 0.7 eV (130%) from measured ones, which is worse than guessing no change. SrRuO₃'s screening length on BaTiO₃ is 2.1 and 3.4 times two measured ones. An electrode twice as thick moved two stacks' changes by 0.05 eV (14 and 10%). Faces of nearly the same energy can have very different barriers, and the search can miss a lower one. Between HfO₂, Hf₀.₅Zr₀.₅O₂ and ZrO₂ on one electrode, beyond the usual shift between those films, 30% of the barriers differed by over 0.25 eV (14% of their mean), and the worst by 2.5 eV, which can reverse the change on switching. So such a difference may come from the face that was found, and not from the film or electrode."], "members": [{"member": "BaTiO₃", "note": "Its cell has 16 Å², with an electrode strained by up to 1%. It has doubts on spin, carriers that may spill into the film in r²SCAN+rVV10 and a band edge that may pin a lower method.", "r²SCAN+rVV10": 0.77}, {"member": "PbTiO₃", "note": "Its cell has 15 Å², with an electrode strained by up to 1%. It has doubts on the k-mesh, spin and carriers that may spill into the film in r²SCAN+rVV10. "}]}, {"quantity": "the top electrode's electron barrier with the polarisation pointing away from it, less that with it pointing towards it, in eV", "methods_and_checks": ["Each is a shorted, periodic stack at 0 K, relaxed in r²SCAN+rVV10 in VASP from one domain, with interfaces that the learned potential PET-MAD proposed. The other methods are single points on that structure. The electrodes are strained onto the film, by amounts and in cells that can differ between members. An alloy is one ordered arrangement. A stack with an electrode of pure Fe, Co or Ni has collinear spin, and any other has no spin, even if it's magnetic. A barrier is the distance from the Fermi level to the film's band edge, extrapolated to its outermost cations along the straight line of the electrostatic potential at its middle's atoms, whose slope is the field. In a polar (001) fluorite that line is fitted with a tail from each face, which falls to 31% a plane, so its field is the one that the middle would have without the faces' distortions. A cubic electrode on a perovskite starts from one registry in both polarities, and otherwise each polarity has its own lowest interfaces. A change in their bonding can outweigh the imperfect screening, and reverse the sign. The barriers' changes on switching also miss our mark. Eight are a mean of 0.7 eV (130%) from measured ones, which is worse than guessing no change. SrRuO₃'s screening length on BaTiO₃ is 2.1 and 3.4 times two measured ones. An electrode twice as thick moved two stacks' changes by 0.05 eV (14 and 10%). Faces of nearly the same energy can have very different barriers, and the search can miss a lower one. Between HfO₂, Hf₀.₅Zr₀.₅O₂ and ZrO₂ on one electrode, beyond the usual shift between those films, 30% of the barriers differed by over 0.25 eV (14% of their mean), and the worst by 2.5 eV, which can reverse the change on switching. So such a difference may come from the face that was found, and not from the film or electrode."], "members": [{"member": "BaTiO₃", "note": "Its cell has 16 Å², with an electrode strained by up to 1%. It has doubts on spin, carriers that may spill into the film in r²SCAN+rVV10 and a band edge that may pin a lower method.", "r²SCAN+rVV10": 0.2, "PBEsol": 0.24, "RPBE": 0.24}, {"member": "PbTiO₃", "note": "Its cell has 15 Å², with an electrode strained by up to 1%. It has doubts on the k-mesh, spin and carriers that may spill into the film in r²SCAN+rVV10. "}]}, {"quantity": "the top electrode's effective screening length, in Å", "methods_and_checks": ["Each is a shorted, periodic stack at 0 K, relaxed in r²SCAN+rVV10 in VASP from one domain, with interfaces that the learned potential PET-MAD proposed. The other methods are single points on that structure. The electrodes are strained onto the film, by amounts and in cells that can differ between members. An alloy is one ordered arrangement. A stack with an electrode of pure Fe, Co or Ni has collinear spin, and any other has no spin, even if it's magnetic. A barrier is the distance from the Fermi level to the film's band edge, extrapolated to its outermost cations along the straight line of the electrostatic potential at its middle's atoms, whose slope is the field. In a polar (001) fluorite that line is fitted with a tail from each face, which falls to 31% a plane, so its field is the one that the middle would have without the faces' distortions. The effective screening length is ε₀ times the barrier's change on switching, over the displacement field's. A cubic electrode on a perovskite starts from one registry in both polarities, and otherwise each polarity has its own lowest interfaces. A change in their bonding can outweigh the imperfect screening, and reverse the sign. The barriers' changes on switching also miss our mark. Eight are a mean of 0.7 eV (130%) from measured ones, which is worse than guessing no change. SrRuO₃'s screening length on BaTiO₃ is 2.1 and 3.4 times two measured ones. An electrode twice as thick moved two stacks' changes by 0.05 eV (14 and 10%). Faces of nearly the same energy can have very different barriers, and the search can miss a lower one. Between HfO₂, Hf₀.₅Zr₀.₅O₂ and ZrO₂ on one electrode, beyond the usual shift between those films, 30% of the barriers differed by over 0.25 eV (14% of their mean), and the worst by 2.5 eV, which can reverse the change on switching. So such a difference may come from the face that was found, and not from the film or electrode."], "members": [{"member": "BaTiO₃", "note": "Its cell has 16 Å², with an electrode strained by up to 1%. It has doubts on spin, carriers that may spill into the film in r²SCAN+rVV10 and a band edge that may pin a lower method.", "r²SCAN+rVV10": 0.034}, {"member": "PbTiO₃", "note": "Its cell has 15 Å², with an electrode strained by up to 1%. It has doubts on the k-mesh, spin and carriers that may spill into the film in r²SCAN+rVV10. "}]}, {"quantity": "the built-in voltage, as the top's electron barrier less the bottom's at no displacement field, in V", "methods_and_checks": ["Each is a shorted, periodic stack at 0 K, relaxed in r²SCAN+rVV10 in VASP from one domain, with interfaces that the learned potential PET-MAD proposed. The other methods are single points on that structure. The electrodes are strained onto the film, by amounts and in cells that can differ between members. An alloy is one ordered arrangement. A stack with an electrode of pure Fe, Co or Ni has collinear spin, and any other has no spin, even if it's magnetic. A barrier is the distance from the Fermi level to the film's band edge, extrapolated to its outermost cations along the straight line of the electrostatic potential at its middle's atoms, whose slope is the field. In a polar (001) fluorite that line is fitted with a tail from each face, which falls to 31% a plane, so its field is the one that the middle would have without the faces' distortions. The four built-in voltages that we checked against measurements were a mean of 1.3 V (about 190%) off, and two had the wrong sign. Faces of nearly the same energy can have very different barriers, and the search can miss a lower one. Between HfO₂, Hf₀.₅Zr₀.₅O₂ and ZrO₂ on one electrode, beyond the usual shift between those films, 30% of the barriers differed by over 0.25 eV (14% of their mean), and the worst by 2.5 eV, which can reverse the change on switching. So such a difference may come from the face that was found, and not from the film or electrode."], "members": [{"member": "BaTiO₃", "note": "Its cell has 16 Å², with an electrode strained by up to 1%. It has doubts on spin, carriers that may spill into the film in r²SCAN+rVV10 and a band edge that may pin a lower method.", "r²SCAN+rVV10": 0.06, "PBEsol": 0.01, "LDA": 0.01, "RPBE": 0.03, "TASK": 0.06}, {"member": "PbTiO₃", "note": "Its cell has 15 Å², with an electrode strained by up to 1%. It has doubts on the k-mesh, spin and carriers that may spill into the film in r²SCAN+rVV10. "}]}, {"quantity": "the energy polarised upwards less downwards, in J/m²", "methods_and_checks": ["Each is a shorted, periodic stack at 0 K, relaxed in r²SCAN+rVV10 in VASP from one domain, with interfaces that the learned potential PET-MAD proposed. The other methods are single points on that structure. The electrodes are strained onto the film, by amounts and in cells that can differ between members. An alloy is one ordered arrangement. A stack with an electrode of pure Fe, Co or Ni has collinear spin, and any other has no spin, even if it's magnetic. These energies have no measured values to be checked against. Faces of nearly the same energy can have very different barriers, and the search can miss a lower one. Between HfO₂, Hf₀.₅Zr₀.₅O₂ and ZrO₂ on one electrode, beyond the usual shift between those films, 30% of the barriers differed by over 0.25 eV (14% of their mean), and the worst by 2.5 eV, which can reverse the change on switching. So such a difference may come from the face that was found, and not from the film or electrode."], "members": [{"member": "BaTiO₃", "note": "Its cell has 16 Å², with an electrode strained by up to 1%. It has doubts on spin, carriers that may spill into the film in r²SCAN+rVV10 and a band edge that may pin a lower method.", "r²SCAN+rVV10": 0.01, "PBEsol": 0.01, "LDA": 0.04, "RPBE": -0.06}, {"member": "PbTiO₃", "note": "Its cell has 15 Å², with an electrode strained by up to 1%. It has doubts on the k-mesh, spin and carriers that may spill into the film in r²SCAN+rVV10. ", "r²SCAN+rVV10": 0.41, "PBEsol": 0.41, "LDA": 0.47, "RPBE": 0.3}], "agreement": {"margin": 0.03, "all methods": {"on_each_member's_sign": {"agree": 1, "disagree": 1}, "on_each_pair's_order": {"agree": 1, "disagree": 0}}, "PBEsol against r²SCAN+rVV10": {"on_each_member's_sign": {"agree": 1, "disagree": 0, "too_close_to_tell": 1}, "on_each_pair's_order": {"agree": 1, "disagree": 0}, "mean_difference": 0.0, "mean_absolute_difference_as_percent_of_the_mean_size": 0.0, "mean_absolute_difference_in_changes_between_members_as_percent_of_their_mean_size": 0.0}, "LDA against r²SCAN+rVV10": {"on_each_member's_sign": {"agree": 1, "disagree": 0, "too_close_to_tell": 1}, "on_each_pair's_order": {"agree": 1, "disagree": 0}, "mean_difference": 0.045, "mean_absolute_difference_as_percent_of_the_mean_size": 21.4, "mean_absolute_difference_in_changes_between_members_as_percent_of_their_mean_size": 7.5}, "RPBE against r²SCAN+rVV10": {"on_each_member's_sign": {"agree": 1, "disagree": 0, "too_close_to_tell": 1}, "on_each_pair's_order": {"agree": 1, "disagree": 0}, "mean_difference": -0.09, "mean_absolute_difference_as_percent_of_the_mean_size": 42.9, "mean_absolute_difference_in_changes_between_members_as_percent_of_their_mean_size": 10.0}}}]}